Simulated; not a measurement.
{"formula": "MnTi3S6", "space_group": "R-3", "property": "Bader charges", "method": {"name": "r²SCAN, with Bader's analysis of the density", "program": "our DFT code", "known_error": "In our tests on over 100 crystals, our DFT code's and VASP's mean charges of an element differed by 0.01 e in the median, and by about 0.3 e at most, in perchlorates, where our DFT code's match a calculation with all the electrons."}, "notes": ["A Bader charge is not an oxidation state: in a salt it's usually smaller, and in an alloy it also counts how the atoms share the space.", "Our own script averages the atoms' charges, and gives any maximum of the density on a bond between two like atoms of a non-metal or metalloid to those atoms.", "Electrons between the atoms, as in an electride, count as an atom's unless the density has a maximum there.", "The remaining notes are on the crystal's structure and ground state.", "Without a U, r²SCAN can turn an insulating sulfide or selenide with moments into a metal, as r²SCAN did GaV₄S₈ in our tests, though most such metals had no gap in HSE06 either.", "r²SCAN can give a metal moments that are too large, or that the real one lacks, and can choose the wrong order."], "values": {"mean_charges_e": {"Mn": 1.27, "Ti": 1.77, "S": -1.09}, "mean_basin_volumes_Å3": {"Mn": 10.8, "Ti": 9.1, "S": 24.2}}, "structure": {"cell": {"a": 5.954, "c": 17.903}, "sites": [["Mn", "3a", 0, 0, 0], ["Ti", "3b", 0, 0, 0.5], ["Ti", "6c", 0, 0, 0.1698], ["S", "18f", 0.0026, 0.3331, 0.0865]], "relaxed_in": "r²SCAN", "starting_structure": "a calculated one from the Alexandria database"}, "ground_state": {"method": "r²SCAN", "program": "our DFT code", "energy_above_hull_meV_per_atom": 0, "magnetic_order": "ferrimagnetic"}, "run_times": {"this_property": ["Our DFT code, r²SCAN single point with Bader charges (10 atoms, 1,024 k-points, spin-polarised): 47 s on 16 vCPUs (AMD EPYC)."]}}